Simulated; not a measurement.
{"formula": "Zn0.857Pb0.143Te", "space_group": "F-43m", "property": "random alloy", "of": {"alloy": "Zn1-xPbxTe", "x": 0.143}, "method": {"name": "r²SCAN+rVV10 on a special quasirandom cell of 70 atoms, at 0 K and without the entropy of mixing; the gap is HSE06's without spin–orbit coupling, self-consistent on one k-point, plus what a dense mesh adds in the end members, and with degenerate band edges averaged", "program": "The DFT code, and icet 4.0 for the arrangement", "known_error": "In our tests on 14 alloys of tetrahedral semiconductors, the gap (with spin–orbit coupling, where that was calculated) was on average 0.2 eV narrower than the measured one (mostly at low temperature)."}, "notes": ["The distances are means over each shared site's 4 nearest atoms in the structure that is given, and leave out any bond that the cell has formed since.", "The formation energy is relative to hcp Zn, fcc Pb and trigonal Te.", "Coordinates of k are in the reciprocal axes of the conventional cell."], "caution": "Some of these results are doubtful; see the notes after them.", "structure": {"cell": {"a": 6.199}, "sites": [[{"Zn": 0.857, "Pb": 0.143}, "4a", 0, 0, 0], ["Te", "4c", 0.25, 0.25, 0.25]], "relaxed_in": "r²SCAN+rVV10", "starting_structure": "one between the relaxed ZnTe and PbTe, both begun in the structure of ZnTe, which is a measured one from the Crystallography Open Database"}, "values": {"band_gap_eV": 1.74, "band_gap_with_spin_orbit_eV": 1.59, "gap_type": null, "bowing_at_this_x_eV": null, "end_members_gaps_in_this_structure_eV": {"ZnTe": 2.32, "PbTe": 0.92}, "mixing_energy_meV_per_atom": 29.4, "interaction_parameter_eV_per_shared_site": 0.48, "formation_energy_eV_per_atom": -0.453, "density_g_per_cm3": 5.95, "volume_Å3_per_atom": 29.74, "volume_above_vegards_law_percent": -2.3, "mean_lengths_of_the_given_structures_bonds_Å": {"Zn–Te": 2.65, "Pb–Te": 3.09}}, "ground_state": {"method": "r²SCAN+rVV10", "program": "dft", "energy_above_hull_meV_per_atom": 75}, "notes_on_the_results": {"notes": ["The cell didn't keep the structure that is given, since its atoms moved up to 1.4 Å from their sites, so its values are those of a distorted form.", "The valence top has only 3% of its weight near k = (0.11, 0.11, 0.11) and the conduction bottom has only 47% of its weight at Γ. So the gap is neither direct nor indirect, and may be that of an impurity level within ZnTe's gap.", "The gap with spin–orbit coupling is HSE06's, less the 0.15 eV that the coupling takes from r²SCAN+rVV10's gap in this cell.", "The bowing has no value, since a band edge is unlike the end members'. Taken as they stand, the gaps would give 7.23 eV.", "That figure is of the gap from near k = (0.11, 0.11, 0.11) to Γ, which is 2.45 eV in ZnTe and 3.67 in PbTe.", "By a learned potential, PbTe would distort in this structure and gain 105 meV per atom. Its energy and volume leave that out, while the alloy's cell was free to distort, so the mixing energy may be too low, and the departure from Vegard's law may be the distortion's.", "Among measured and predicted phases the hull is of ZnTe (F-43m) and PbTe (Fm-3m), and lies 46 meV per atom below the end members in this structure, from which the mixing energy is taken.", "The structure is the supercell's average, in ZnTe's symmetry, and the atoms lie up to 1.44 Å from its sites. A learned potential took the relaxation's first steps, and DFT finished it."]}, "run_times": {"this_property": ["The learned potential PET-MAD, first guess at the structure, which DFT may not use, 2 runs (2 atoms): 12 to 14 s each on 4 vCPUs.", "r²SCAN+rVV10 single point, 4 runs (2 atoms): from 3 s (6×6×6 k-mesh, spin-polarised) to 7 s (280 k-points) on 4 vCPUs, summing to 16 s.", "r²SCAN+rVV10 relaxation (2 atoms, 6×6×6 k-mesh, 4 steps): 3 s on 4 vCPUs (AMD EPYC 9R45).", "r²SCAN+rVV10 single point with band energies, 3 runs (2 atoms): from 3 s (6×6×6 k-mesh, bands at 45 k-points) to 4 s (35 k-points, bands at 7 k-points) on 4 vCPUs, summing to 10 s.", "r²SCAN+rVV10+SOC single point with band energies, 3 runs (2 atoms): from 3 s (5×5×5 k-mesh, with a search for the band edges over many further k-points) to 6 s (35 k-points, bands at 7 k-points) on 4 vCPUs, summing to 13 s.", "r²SCAN+rVV10 single point, 3 runs (2 atoms): from 5 s (5×5×5 k-mesh, spin-polarised) to 22 s (280 k-points) on 4 vCPUs (Intel Xeon), summing to 33 s.", "r²SCAN+rVV10 relaxation, 4 runs (2 atoms): from 5 s (5×5×5 k-mesh, 2 steps) to 12 s (432 k-points, 3 steps) on 4 vCPUs (Intel Xeon), summing to 33 s.", "r²SCAN+rVV10 relaxation (70 atoms, 2×2×2 k-mesh, 6 steps): 4.7 min on 16 vCPUs (Intel Xeon).", "r²SCAN+rVV10 single point with band energies, 3 runs (2 atoms): from 5 s (6×6×6 k-mesh, bands at 13 k-points) to 12 s (6×6×6 k-mesh, bands at 69 k-points) on 4 vCPUs (Intel Xeon), summing to 28 s.", "r²SCAN+rVV10 single point with band energies (70 atoms, 1 k-point, bands at 5 k-points): 61 s on 16 vCPUs (Intel Xeon).", "The learned potential PET-MAD, relaxations of the shaken end members, with the choice of their supercell (70 atoms): 3.2 min on 4 vCPUs (AMD EPYC).", "HSE06 single point with band energies, 2 runs (2 atoms, bands at 7 k-points): 11 s (6×6×6 k-mesh) and 11 s (35 k-points) on 16 vCPUs (AMD EPYC).", "HSE06 single point with band energies, 2 runs (2 atoms, bands at 7 k-points): 14 s (35 k-points) and 18 s (6×6×6 k-mesh) on 16 vCPUs (Intel Xeon).", "icet and the learned potential PET-MAD, search for a special quasirandom structure, and its relaxation to start DFT from (70 atoms): 1.9 min on 4 vCPUs (AMD EPYC).", "r²SCAN+rVV10+SOC single point with band energies (2 atoms, 35 k-points, bands at 7 k-points): 21 s on 4 vCPUs (Intel Xeon).", "r²SCAN+rVV10+SOC single point with band energies (70 atoms, 1 k-point, bands at 2 k-points): 3.2 min on 16 vCPUs (Intel Xeon).", "HSE06 single point with unfolded bands (70 atoms, 1 k-point, bands at 2 k-points): 16 min on 16 vCPUs (AMD EPYC).", "Together these used 7.4 vCPU-hours.", "Of these, the runs added for a random alloy's supercell (methods run: a learned potential, r²SCAN+rVV10, HSE06, r²SCAN+rVV10+SOC) used 7.4 vCPU-hours.", "A calculation may also rest on runs that weren't added for it.", "Its runs, timed or not, include those on its pure end members."]}}